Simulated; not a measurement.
{"formula": "YWN3", "space_group": "C2/c", "property": "quasiparticle band gap", "method": {"name": "G₀W₀ from r²SCAN, without phonons or spin–orbit coupling, but for the values that name the coupling", "program": "dft", "known_error": "In our tests on nine chalcogenides, nitrides and silicides of early transition metals, G₀W₀ from r²SCAN missed the measured gap by 0.15 eV on average, and was usually too wide."}, "notes": ["For the gap with spin–orbit coupling, each band edge is moved as the coupling moves it in r²SCAN.", "The DFT code gives the quasiparticle levels, and our own scripts extrapolate them in plane waves and k-points and interpolate them onto a denser mesh of k-points.", "Coordinates of k are in the reciprocal axes of the conventional cell."], "caution": "Some of these results are doubtful; see the notes after them.", "values": {"band_gap_eV": 3.51, "gap_type": "indirect", "valence_top_at": "Γ", "conduction_bottom_at": "near k = (0.06, 0, −0.43)", "least_direct_gap_eV": 3.65, "least_direct_gap_at": "near k = (0, 0.37, 0)", "numerical_error_eV": 0.06, "quasiparticle_weight_at_valence_top": 0.76, "quasiparticle_weight_at_conduction_bottom": 0.79, "gap_between_the_same_states_in_r²SCAN_eV": 2.73, "gap_between_the_same_states_with_bare_exchange_eV": 10.1, "band_gap_with_spin_orbit_eV": 3.47, "conduction_bottom_with_spin_orbit_at": "near k = (0.13, 0, −0.41)", "least_direct_gap_with_spin_orbit_eV": 3.62}, "structure": {"cell": {"a": 10.997, "b": 9.484, "c": 6.237, "beta": 111.24}, "sites": [["Y", "4e", 0, 0.0893, 0.25], ["Y", "4e", 0, 0.7059, 0.25], ["W", "8f", 0.2091, 0.4093, 0.2321], ["N", "8f", 0.1112, 0.1097, 0.6535], ["N", "8f", 0.133, 0.2417, 0.154], ["N", "8f", 0.143, 0.5011, 0.4436]], "relaxed_in": "r²SCAN", "starting_structure": "a calculated one from the Materials Project"}, "ground_state": {"method": "r²SCAN", "program": "dft", "energy_above_hull_meV_per_atom": 14, "band_gap_eV": 2.72, "band_gap_with_spin_orbit_eV": 2.7, "magnetic_order": "none"}, "notes_on_the_results": {"notes": ["In r²SCAN the conduction-band bottom is at a point near k = (0.06, 0.6, 0.01), where G₀W₀'s band is too near its own bottom to tell which is lower.", "On 24 k-points, with the screening and the empty bands cut off at 100 eV, G₀W₀'s gap is an unconverged 3.43 eV. Extrapolating the mesh, from 12 and 24 points, changes that by −0.04 eV. Extrapolating the basis, by runs with harder PAW files and cutoffs of up to 260 eV on a coarser mesh, and by a remainder that is fitted to higher cutoffs in small cells, changes it by +0.12 eV. An edge lies between the mesh's points, where the correction is interpolated. The numerical error is about ±0.06 eV, mostly from the basis.", "The remaining notes are on the crystal's structure and ground state.", "The crystal lies 14 meV per atom above another structure of this formula, one from our own calculations in space group Pnma."]}, "run_times": {"this_property": ["G₀W₀@r²SCAN quasiparticle energies with their ground state, 3 runs (20 atoms): from 21 s (12 k-points, 768 bands, 100 eV screening cutoff) to 75 s (2 k-points, 2,994 bands, 260 eV screening cutoff) on 16 vCPUs (Intel Xeon), summing to 2.8 min.", "G₀W₀@r²SCAN quasiparticle energies with their ground state, 3 runs (20 atoms, 2 k-points): from 16 s (768 bands, 100 eV screening cutoff) to 67 s (1,567 bands, 165 eV screening cutoff) on 4 vCPUs (Intel Xeon), summing to 2.0 min.", "r²SCAN single point with band energies, 2 runs (20 atoms, 36 k-points): 12 s (bands at 9 k-points) and 12 s (bands at 4 k-points) on 4 vCPUs (Intel Xeon).", "r²SCAN+SOC single point with band energies (20 atoms, 36 k-points, with a search for the band edges over many further k-points): 4 s on one H100 GPU.", "Together these used 53 vCPU-minutes and 4 s of an H100."]}}